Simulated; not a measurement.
{"material": "amorphous SiO₂/largely crystalline HfO₂ with an oxide layer of 75% Po and 25% Dy", "family": "dipole layers between amorphous silica and largely crystalline hafnia", "design": {"dopant": "Dy", "codopant": "Po", "share": 75}, "added_cations_1e14_per_cm2": {"Dy": 1.81, "Po": 5.44}, "method": "Learned potentials made this structure. NEP89 quenched the two films, and PET-MAD relaxed them, and then, with every mass set to 25 u, melted the middle of the stack at 5000 K, held it at 3200 K for 4.5 ps, cooled it to 1400 K in 9 ps and then to 100 K, and relaxed it. r²SCAN in our DFT code at 500 eV (PAW, Γ point, dipole correction) then relaxed it for up to 12 steps, towards 0.12 eV/Å. Atoms tagged 0 stayed where the potentials put them, and those tagged 2 moved as one body. The undoped stacks' and crystalline oxides' values were calculated beforehand in our DFT code, with the same PAW files. A threshold shift is the vacuum step of a blank, which is the same stack with a layer of HfO₂, less this stack's. The learned potential is poor for open 4f shells, so it melted Y in place of Dy, and only the DFT relaxation tells the two apart. There Dy is trivalent, with its 4f electrons held in the core, so their levels are left out of the gap.", "check_against_measurements": "This method missed its check: for six elements, differences between mean shifts were 0.32 V off, where 0.25 was allowed and predicting no change gives 0.44. That supports a large change's direction, and not its size. The other quantities are unchecked. Measured with Dy alone, in other stacks: about −0.25 V from a 1 nm cap, of which an unknown share reached the interface (Van Elshocht et al., Journal of Vacuum Science and Technology B 27, 209, 2009). No measured shift was compared for Po.", "limits": "There is no silicon channel, gate metal or fixed charge, and the layer was put at the interface by hand. The potentials have no explicit long-range electrostatics. PET-MAD's energies favour large dipoles more than r²SCAN's do, so it probably exaggerates differences between layers. The slab's free faces can set its gap. The melt's height is fixed by an assumed volume for each oxide, which the added thickness mostly repeats.", "note": "This is one small glass. Its step scatters from glass to glass by 0.6 to 1.2 V, depending on the layer, so only the mean of many is a prediction. A state's shares are as our DFT code divides it among the atoms, and another division would give other shares.", "caution": "Some of these results are doubtful; see the notes after them.", "zero_of_the_shifts": "The blank only adds HfO₂ to HfO₂, which should shift nothing, yet its vacuum step lies 0.26 ± 0.05 V from that of the stack with no layer, for an unknown cause. So the zero of these shifts is unsure by about that much, and those from the blank were mostly more negative than the measured ones.", "threshold_shift_of_all_cells_V": {"mean": -0.756, "standard_error": 0.068, "cells": 127, "mean_from_the_stack_with_no_layer": -0.495}, "r2SCAN": {"vacuum_step_hafnia_less_silica_eV": -1.248, "slab_gap_eV": 2.662, "highest_filled_state_shares": {"O": 0.95, "Si": 0.0, "Hf": 0.05, "Po": 0.0, "Dy": 0.0}, "lowest_empty_state_shares": {"O": 0.5, "Si": 0.0, "Hf": 0.07, "Po": 0.42, "Dy": 0.01}, "threshold_shift_V": -0.396, "largest_force_left_eV_per_angstrom": 0.423, "dopants": {"Dy": {"effective_coordination_number": 4.88, "oxygen_bond_angstrom": 2.263, "share_of_its_oxygens_on_Si": 0.5, "share_of_its_oxygens_on_Hf": 0.4}, "Po": {"effective_coordination_number": 3.38, "oxygen_bond_angstrom": 2.067, "share_of_its_oxygens_on_Si": 0.37, "share_of_its_oxygens_on_Hf": 0.47}}, "Si_O_Si_bridges": 44, "oxygens_on_one_Si": 10, "O_O_bonds": 0}, "structure_from_the_learned_potentials": {"cell_angstrom": [10.5, 10.5, 29.0], "elements": "O Si Si O O Si Si O O Si O O Si O O O O O Si O O O O O O O O O Si O O Si O O O Si Si O O O Si O O O Si O O Si O O Si Si Si O Si O O O O Si O O Si Si Si O Si Si O O O O O O Hf O Hf Hf O O O O Hf Hf O Hf O O O O O O Hf Hf O O Hf Hf O O Hf O O Hf Hf O O O O Hf Hf O O Hf O O Hf O O O O O Hf O O Hf O Hf O Hf O O O O Hf O O O Hf O O O O Hf O O O Po Po O Po Dy O O O Dy O Po O Po O O O O Po O O", "tags": "01110100000101101000111101010101000000001111011110100011100101011101100111221122212122111222121122112212222111121121112212121211122222121122112111111111111111111111111", "positions_angstrom": [[0.079, 10.281, 7.444], [8.601, 3.469, 11.103], [6.767, 5.635, 10.463], [1.277, 1.232, 11.025], [1.404, 2.57, 7.24], [6.965, 3.068, 8.878], [5.028, 10.358, 6.808], [2.867, 2.865, 5.13], [10.083, 4.404, 7.464], [9.795, 4.608, 5.852], [2.537, 8.238, 8.213], [6.227, 1.762, 9.492], [1.362, 2.436, 5.619], [3.995, 8.832, 13.61], [4.656, 0.415, 10.95], [9.0, 10.304, 5.285], [7.155, 7.028, 9.713], [5.268, 10.115, 8.388], [1.043, 3.939, 8.04], [8.203, 4.44, 5.501], [8.647, 9.05, 8.674], [5.476, 5.9, 11.417], [10.137, 3.405, 11.653], [0.72, 7.123, 10.147], [4.459, 1.349, 6.505], [7.125, 3.59, 16.664], [0.972, 0.906, 5.228], [3.954, 8.017, 10.808], [0.024, 10.211, 5.807], [2.316, 3.397, 11.96], [4.045, 9.175, 6.276], [7.461, 2.358, 13.573], [6.815, 3.069, 7.284], [0.403, 8.743, 5.286], [2.076, 5.134, 7.645], [9.358, 0.05, 8.496], [3.682, 5.298, 7.867], [0.218, 3.483, 5.092], [10.279, 6.094, 5.403], [7.656, 1.917, 5.166], [3.977, 6.4, 10.916], [2.891, 5.96, 12.056], [8.461, 3.132, 9.524], [10.373, 6.666, 12.696], [0.621, 7.326, 6.026], [3.786, 5.614, 9.485], [3.927, 4.238, 13.821], [5.787, 0.226, 9.789], [6.838, 9.654, 10.41], [2.228, 7.192, 5.815], [10.465, 7.681, 11.5], [4.264, 2.882, 5.976], [7.805, 0.562, 6.03], [8.265, 0.832, 7.575], [0.143, 0.012, 11.006], [7.56, 2.544, 11.934], [6.319, 4.474, 9.408], [6.435, 10.212, 6.026], [4.238, 3.925, 7.234], [2.662, 5.253, 13.506], [4.31, 6.599, 7.114], [1.122, 3.548, 9.59], [3.308, 7.849, 6.824], [1.096, 2.862, 11.057], [1.033, 8.131, 8.867], [9.508, 0.695, 9.95], [7.058, 3.302, 5.714], [7.867, 8.472, 9.957], [3.509, 1.082, 13.326], [5.545, 3.432, 5.097], [0.199, 7.421, 7.61], [9.731, 0.585, 12.38], [6.959, 0.994, 18.049], [9.611, 0.583, 15.473], [4.412, 3.804, 22.382], [0.531, 3.807, 23.857], [6.768, 9.096, 19.929], [3.745, 7.425, 18.451], [5.828, 5.559, 21.899], [3.298, 5.554, 22.094], [2.972, 0.303, 23.905], [5.3, 5.958, 17.97], [7.076, 2.053, 23.483], [3.234, 3.557, 18.68], [8.55, 5.555, 22.095], [7.077, 9.053, 23.483], [2.75, 5.776, 19.122], [2.197, 7.244, 16.966], [9.498, 2.088, 18.096], [8.222, 7.303, 23.906], [5.781, 3.807, 23.854], [5.825, 2.057, 21.897], [1.557, 5.423, 16.301], [1.827, 9.052, 23.484], [4.553, 0.516, 20.313], [9.879, 3.901, 20.204], [1.827, 5.553, 23.485], [4.414, 7.304, 22.384], [2.387, 9.066, 19.168], [0.868, 4.411, 17.98], [1.827, 2.053, 23.483], [0.531, 0.307, 23.856], [4.713, 7.928, 16.394], [9.664, 3.804, 22.383], [9.663, 7.306, 22.383], [0.53, 7.309, 23.859], [0.576, 2.058, 21.899], [3.11, 10.1, 16.631], [10.28, 0.358, 20.272], [3.67, 0.191, 18.572], [6.037, 5.617, 19.843], [3.299, 9.053, 22.095], [10.465, 7.208, 19.985], [0.924, 5.371, 19.82], [8.222, 0.303, 23.905], [3.311, 4.24, 16.736], [3.051, 8.355, 15.315], [7.238, 0.412, 20.499], [2.972, 7.301, 23.907], [3.298, 2.056, 22.094], [4.624, 7.143, 20.29], [8.549, 9.055, 22.094], [6.129, 1.901, 19.708], [2.973, 3.803, 23.908], [8.596, 3.255, 14.211], [9.663, 0.305, 22.381], [10.107, 5.645, 15.961], [8.531, 0.128, 17.383], [7.713, 9.287, 15.976], [4.412, 0.305, 22.382], [5.78, 0.308, 23.855], [0.578, 5.559, 21.9], [8.549, 2.055, 22.093], [5.78, 7.307, 23.858], [0.348, 9.106, 19.479], [0.577, 9.057, 21.899], [0.76, 9.559, 9.634], [1.307, 9.438, 14.877], [7.078, 5.553, 23.484], [5.828, 9.057, 21.9], [4.697, 3.84, 20.154], [7.309, 7.105, 19.886], [8.223, 3.803, 23.907], [0.462, 2.2, 19.738], [6.667, 6.19, 15.226], [1.926, 3.573, 20.247], [7.177, 3.797, 19.413], [6.708, 7.542, 16.689], [8.962, 9.96, 13.872], [4.566, 2.035, 18.239], [3.262, 9.683, 11.959], [5.371, 4.391, 15.706], [7.4, 0.739, 13.863], [5.194, 9.118, 18.61], [2.852, 6.42, 14.659], [9.693, 5.076, 13.957], [1.336, 4.598, 14.22], [1.252, 0.535, 16.097], [8.049, 5.028, 11.316], [4.315, 2.66, 12.462], [8.929, 8.234, 11.165], [5.955, 2.854, 14.017], [0.628, 9.132, 11.99], [2.064, 1.612, 18.567], [8.634, 3.982, 17.888], [0.223, 10.054, 17.59], [8.605, 9.225, 18.801]]}, "structure_after_r2SCAN": {"cell_angstrom": [10.5, 10.5, 29.0], "elements": "O Si Si O O Si Si O O Si O O Si O O O O O Si O O O O O O O O O Si O O Si O O O Si Si O O O Si O O O Si O O Si O O Si Si Si O Si O O O O Si O O Si Si Si O Si Si O O O O O O Hf O Hf Hf O O O O Hf Hf O Hf O O O O O O Hf Hf O O Hf Hf O O Hf O O Hf Hf O O O O Hf Hf O O Hf O O Hf O O O O O Hf O O Hf O Hf O Hf O O O O Hf O O O Hf O O O O Hf O O O Po Po O Po Dy O O O Dy O Po O Po O O O O Po O O", "tags": "01110100000101101000111101010101000000001111011110100011100101011101100111221122212122111222121122112212222111121121112212121211122222121122112111111111111111111111111", "positions_angstrom": [[0.079, 10.281, 7.444], [8.695, 3.41, 11.063], [6.84, 5.598, 10.472], [1.462, 1.256, 10.965], [1.404, 2.57, 7.24], [6.999, 3.042, 8.874], [5.028, 10.358, 6.808], [2.867, 2.865, 5.13], [10.083, 4.404, 7.464], [9.795, 4.608, 5.852], [2.537, 8.238, 8.213], [6.242, 1.748, 9.516], [1.362, 2.436, 5.619], [4.489, 8.594, 13.388], [4.673, 0.318, 10.952], [9.0, 10.304, 5.285], [7.261, 6.991, 9.738], [5.268, 10.115, 8.388], [1.043, 3.939, 8.04], [8.203, 4.44, 5.501], [8.691, 9.043, 8.704], [5.541, 5.9, 11.4], [10.23, 3.366, 11.601], [0.709, 7.098, 10.123], [4.459, 1.349, 6.505], [7.616, 3.422, 16.516], [0.972, 0.906, 5.228], [3.941, 7.962, 10.698], [0.024, 10.211, 5.807], [2.426, 3.424, 11.994], [4.045, 9.175, 6.276], [7.709, 2.194, 13.497], [6.815, 3.069, 7.284], [0.403, 8.743, 5.286], [2.076, 5.134, 7.645], [9.358, 0.05, 8.496], [3.682, 5.298, 7.867], [0.218, 3.483, 5.092], [10.279, 6.094, 5.403], [7.656, 1.917, 5.166], [4.044, 6.352, 10.857], [2.932, 5.859, 11.918], [8.512, 3.098, 9.48], [10.42, 6.665, 12.721], [0.621, 7.326, 6.026], [3.864, 5.545, 9.458], [4.132, 4.046, 13.669], [5.808, 0.199, 9.785], [6.87, 9.633, 10.405], [2.228, 7.192, 5.815], [10.517, 7.653, 11.499], [4.264, 2.882, 5.976], [7.805, 0.562, 6.03], [8.265, 0.832, 7.575], [0.319, 0.036, 10.933], [7.709, 2.396, 11.861], [6.375, 4.45, 9.417], [6.435, 10.212, 6.026], [4.238, 3.925, 7.234], [2.746, 4.88, 13.224], [4.31, 6.599, 7.114], [1.218, 3.579, 9.59], [3.308, 7.849, 6.824], [1.207, 2.876, 11.046], [1.049, 8.11, 8.857], [9.632, 0.703, 9.92], [7.058, 3.302, 5.714], [7.918, 8.457, 9.988], [3.598, 0.961, 13.433], [5.545, 3.432, 5.097], [0.199, 7.421, 7.61], [9.965, 0.587, 12.32], [7.625, 0.737, 17.723], [10.192, 0.283, 15.23], [5.096, 3.388, 22.075], [1.214, 3.39, 23.549], [7.376, 8.674, 19.644], [4.345, 7.011, 18.173], [6.511, 5.142, 21.592], [3.982, 5.137, 21.787], [3.656, -0.114, 23.597], [5.921, 5.536, 17.672], [7.76, 1.636, 23.175], [3.856, 3.178, 18.378], [9.233, 5.138, 21.787], [7.76, 8.636, 23.175], [3.365, 5.384, 18.863], [2.734, 6.9, 16.769], [10.162, 1.692, 17.784], [8.905, 6.886, 23.599], [6.465, 3.39, 23.547], [6.509, 1.64, 21.59], [1.973, 5.122, 16.075], [2.511, 8.635, 23.176], [5.226, 0.068, 19.979], [10.527, 3.481, 19.911], [2.51, 5.136, 23.177], [5.097, 6.888, 22.076], [3.059, 8.673, 18.87], [1.455, 3.969, 17.718], [2.51, 1.637, 23.175], [1.215, -0.11, 23.548], [5.301, 7.391, 16.011], [10.348, 3.387, 22.075], [10.347, 6.889, 22.075], [1.214, 6.892, 23.551], [1.26, 1.641, 21.591], [3.724, 9.716, 16.329], [10.949, -0.058, 19.943], [4.318, -0.192, 18.24], [6.687, 5.204, 19.537], [3.983, 8.636, 21.787], [11.107, 6.805, 19.688], [1.54, 4.965, 19.55], [8.906, -0.114, 23.598], [3.833, 3.974, 16.48], [3.576, 7.931, 15.073], [7.877, -0.01, 20.143], [3.655, 6.884, 23.6], [3.982, 1.639, 21.786], [5.296, 6.764, 19.975], [9.232, 8.638, 21.787], [6.766, 1.513, 19.41], [3.656, 3.386, 23.6], [8.796, 3.173, 14.091], [10.346, -0.112, 22.074], [10.474, 5.447, 16.054], [9.183, -0.211, 17.153], [8.238, 8.998, 15.745], [5.096, -0.112, 22.074], [6.464, -0.108, 23.548], [1.262, 5.142, 21.592], [9.233, 1.638, 21.785], [6.464, 6.891, 23.55], [1.012, 8.695, 19.166], [1.261, 8.641, 21.591], [0.874, 9.549, 9.618], [1.926, 9.1, 14.533], [7.761, 5.136, 23.176], [6.511, 8.64, 21.592], [5.348, 3.442, 19.839], [7.961, 6.683, 19.505], [8.906, 3.386, 23.599], [1.117, 1.796, 19.428], [7.492, 5.922, 14.958], [2.58, 3.166, 19.946], [7.853, 3.4, 19.206], [7.322, 7.252, 16.469], [9.276, 9.828, 13.686], [5.194, 1.658, 17.932], [3.4, 9.491, 12.005], [5.873, 4.254, 15.562], [7.737, 0.602, 13.869], [5.866, 8.691, 18.214], [3.063, 6.109, 14.394], [9.691, 5.131, 14.077], [1.425, 4.412, 14.109], [1.876, 0.147, 15.804], [8.094, 4.943, 11.323], [4.514, 2.415, 12.497], [8.984, 8.263, 11.205], [6.163, 2.618, 13.928], [0.743, 9.09, 11.942], [2.7, 1.214, 18.224], [9.231, 3.563, 17.658], [0.871, 9.632, 17.27], [9.217, 8.824, 18.496]]}, "notes_on_the_results": {"known_limit": "Where our DFT code holds a lanthanide's 4f shell in the core, it uses pslibrary's PAW files with an added f projector. That projector was set by agreement with VASP, so a repeat in VASP isn't wholly independent. "}, "run_times": ["melt and quench of 2 cells with the learned potential PET-MAD, 64 runs (167 atoms): 2,096 to 4,806 s each on 4 vCPUs (AMD EPYC, Intel Xeon).", "r²SCAN relaxation in our DFT code, 128 runs (167 atoms): 538 to 2,374 s each on 16 vCPUs (AMD EPYC, Intel Xeon).", "HSE06 single point in our DFT code, 4 runs (167 atoms): 766 to 1,958 s each on 16 vCPUs (AMD EPYC, Intel Xeon)."]}